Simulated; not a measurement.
{"formula": "TlBSe3", "space_group": "Cc", "property": "piezoelectric response", "method": {"name": "r²SCAN, from the Berry phases and stresses of strained cells, the Born charges and the vibrations at Γ, at 0 K", "program": "dft", "known_error": "In our tests of r²SCAN on three crystals like wurtzite, d₃₃ was 2 to 20% from the measured one, and a soft crystal's coefficients, or those whose electrons' and atoms' parts largely cancel, can be much further off."}, "notes": ["The coefficients are the independent ones of one domain, in Voigt's notation, with x along a and y in the plane of a and b. e is for a held strain, and d for a free crystal. Both change sign in the inverted crystal.", "The values leave out spin–orbit coupling."], "caution": "Some of these results are doubtful; see the notes after them.", "structure": {"cell": {"a": 7.366, "b": 12.324, "c": 6.207, "beta": 116.77}, "sites": [["Tl", "4a", 0, 0.169, 0], ["B", "4a", 0.0341, 0.4774, 0.5981], ["Se", "4a", 0.208, 0.4481, 0.9583], ["Se", "4a", 0.2748, 0.066, 0.5415], ["Se", "4a", 0.4214, 0.1643, 0.9096]], "relaxed_in": "r²SCAN", "starting_structure": "a measured one from the Crystallography Open Database"}, "values": {"largest_longitudinal_e_C_per_m2": 0.59, "largest_longitudinal_d_pC_per_N": 38.9, "largest_shear_d_pC_per_N": 66.9, "size_of_hydrostatic_d_pC_per_N": 8.4, "largest_longitudinal_g_mV_m_per_N": 187, "largest_thickness_coupling_k2_percent": 6.2, "largest_shear_thickness_coupling_k2_percent": null, "largest_clamped_film_e31f_C_per_m2": 0.7, "largest_harvesting_figure_GPa": 2.1, "e_C_per_m2": {"e11": 0.57, "e12": -0.22, "e13": -0.31, "e15": 0.08, "e24": 0.01, "e26": -0.45, "e31": 0.15, "e32": 0.11, "e33": 0.27, "e35": -0.01}, "d_pC_per_N": null, "elastic_constants_GPa": {"C11": 33.8, "C12": 17.2, "C13": 14.9, "C22": 28.2, "C23": 5.3, "C33": 75.0, "C44": 5.3, "C55": 13.7, "C66": 9.4, "C15": -5.8, "C25": 0.6, "C35": -16.5, "C46": -3.0}}, "ground_state": {"method": "r²SCAN", "program": "dft", "energy_above_hull_meV_per_atom": 5, "magnetic_order": "none"}, "notes_on_the_results": {"notes": ["The longitudinal e is largest in size along (x, y, z) = (0.99, 0.00, 0.13), at +0.59 C/m². Of that, −0.10 comes from the electrons with the atoms held, and +0.69 from the atoms' shifts, which follow the vibration at 38 cm⁻¹ (54% Tl and 44% Se, by kinetic energy).", "A plate's most nearly longitudinal thickness vibration has a coupling k² of up to 6.2%, with the plate's normal along (x, y, z) = (0.95, 0.00, 0.30). Along it, the static permittivity with the cell held is 20.2, and the stiffness against stretching is 28 GPa. A shear thickness vibration's k² is too unsure to count as a result, since a small error in the forces would change it by more than a quarter.", "In a film that its substrate holds in the plane, the transverse coefficient e₃₁,f, which is the charge on its faces for a stretch in the plane, is up to 0.70 C/m² in size, with the film's normal along (x, y, z) = (0.52, 0.85, 0.13). With that normal, e₃₁,f is +0.70 C/m² for a stretch along (x, y, z) = (0.85, −0.53, 0.05), against −0.07 for one across that. Of the +0.70, −0.10 comes from the electrons with the atoms held, and +0.80 from the atoms' shifts. The harvesting figure e₃₁,f²/ε is up to 2.1 GPa, with the normal along (x, y, z) = (0.53, 0.83, 0.20), where the film's relative permittivity is 26.2.", "The strain coefficients d are too unsure to count one by one, since together they would change by more than a quarter with C₁₁, C₂₂, … C₆₆ each 1 GPa stiffer and the vibrations stiffer by their likely error. Most of that change comes from the vibrations, the lowest of which is at 26 cm⁻¹. The largest longitudinal d is less sensitive, and is 38.9 pC/N in size, with the field along (x, y, z) = (0.99, 0.00, 0.16). A plate's largest voltage coefficient g is less sensitive, and is 187 mV m/N in size, with the field along (x, y, z) = (0.99, 0.00, 0.14). The largest shear coefficient is less sensitive, and is 66.9 pC/N in size, with the field along (x, y, z) = (0.85, 0.51, 0.17). The hydrostatic coefficient, which is the polarisation that an equal pressure on all sides gives, is less sensitive, and is 8.4 pC/N in size.", "Those oversensitive figures came out as follows: the shear k² 11.3%.", "The remaining notes are on the crystal's structure and ground state.", "An estimate puts this formula's other structure higher. It rests on a stored DFT result in the DFT code's r²SCAN+rVV10, shifted by a fit to the scale of the DFT code's r²SCAN. Only the shift depends on a structure that a learned potential relaxed.", "Without spin–orbit coupling, a narrow gap in r²SCAN of a compound of Sb, Te, Hg or Tl can be too wide as well as too narrow."]}, "run_times": {"this_property": ["r²SCAN DFPT Γ-point phonons, permittivity and Born charges with their ground state (10 atoms, 60 k-points, further k-points of its own for the field's response): 66 s on 16 vCPUs (AMD EPYC).", "r²SCAN DFPT Γ-point phonons with their ground state (10 atoms, 252 k-points): 75 s on 16 vCPUs (AMD EPYC).", "r²SCAN single point with Berry-phase polarisation, 5 runs (10 atoms, 150 k-points): 25 to 32 s each on 4 vCPUs (AMD EPYC), summing to 2.4 min.", "r²SCAN single point with Berry-phase polarisation, 4 runs (10 atoms, 150 k-points): 14 to 16 s each on 16 vCPUs (AMD EPYC), summing to 60 s.", "Together these used 63 vCPU-minutes."]}}